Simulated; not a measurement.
{"formula": "HfGeTe4", "space_group": "Cmc2_1", "property": "band gap under pressure", "method": {"name": "r²SCAN+rVV10, from cells of slightly less and more volume with the shape and atoms relaxed, at 0 K", "program": "dft", "known_error": "In our tests of r²SCAN on nine mostly stiff crystals without moments, the gap's dE/d ln V was on average 1.0 eV from the measured one and its dE/dP 7 meV per GPa, though a soft crystal's error per GPa can be many times that."}, "notes": ["Its molecules, chains or layers are only weakly bound to one another, so the modulus, and any slope per GPa, is rough.", "The slopes leave out spin–orbit coupling, which can change them.", "The remaining notes are on the crystal's structure and ground state.", "With spin–orbit coupling a gap in r²SCAN+rVV10 is usually too narrow, so it needn't be nearer the real one than the gap without."], "caution": "The crystal's structure or ground state is in some doubt; see the notes after the results.", "structure": {"cell": {"a": 3.996, "b": 16.154, "c": 11.028}, "sites": [["Hf", "4a", 0, 0.1531, 0], ["Ge", "4a", 0, 0.2716, 0.1893], ["Te", "4a", 0, 0.1208, 0.7276], ["Te", "4a", 0, 0.2231, 0.4237], ["Te", "4a", 0, 0.3982, 0.6869], ["Te", "4a", 0, 0.4805, 0.4696]], "relaxed_in": "r²SCAN+rVV10", "starting_structure": "a measured one from the Crystallography Open Database"}, "values": {"gap_slope_with_pressure_meV_per_GPa": -86.5, "gap_slope_with_log_volume_eV": 2.24, "least_direct_gap_slope_with_log_volume_eV": 2.78, "hydrostatic_bulk_modulus_GPa": 25.9}, "ground_state": {"method": "r²SCAN+rVV10", "program": "dft", "energy_above_hull_meV_per_atom": 0, "band_gap_eV": 0.49, "band_gap_with_spin_orbit_eV": 0.38, "magnetic_order": "none"}, "notes_on_the_results": {"notes": ["With 2% less and more volume (steps of 0.02 in ln V), and the shape and atoms relaxed, the pressure changes by +0.57 and −0.47 GPa, which is a bulk modulus of 25.9 GPa. Each 1% of volume changes a by 0.14%, b by 0.69% and c by 0.17%.", "The r²SCAN+rVV10 gap changes by −45 meV when squeezed and by +45 meV when stretched, so dE/d ln V is 2.24 eV and dE/dP is −86.5 meV per GPa.", "The least direct gap changes by −57 meV when squeezed and by +54 meV when stretched, so its dE/d ln V is 2.78 eV and its dE/dP is −107.4 meV per GPa.", "The remaining notes are on the crystal's structure and ground state.", "In r²SCAN+rVV10, a gap as narrow as this crystal's is often half the real one, or less."]}, "run_times": {"this_property": ["r²SCAN+rVV10 relaxation in a fixed cell, 6 runs (12 atoms, 120 k-points): from 24 s (3 steps) to 40 s (5 steps) on 16 vCPUs (AMD EPYC), summing to 3.4 min.", "r²SCAN+rVV10 single point with band energies, 3 runs (12 atoms): from 16 s (81 k-points, bands at 55 k-points) to 22 s (80 k-points, bands at 54 k-points) on 16 vCPUs, summing to 57 s.", "Together these used 69 vCPU-minutes."]}}